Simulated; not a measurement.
{"formula": "Tl3Cu2Br7", "space_group": "I4/mmm", "property": "band gap", "method": {"name": "HSE06, without phonons or spin–orbit coupling, but for the values that name the coupling", "program": "dft", "known_error": "In our tests HSE06 closed several narrow gaps, of up to 0.3 eV, and an optical one of 0.75 eV. A zero can also be false where the real crystal has a lower symmetry."}, "notes": ["The calculation keeps the crystal's symmetry, so it could miss a gap that needs orbitals or charges to order, or atoms to pair.", "The remaining notes are on the crystal's structure and ground state.", "r²SCAN binds monovalent Cu in halides too weakly against divalent Cu and the metal, by 0.3 to 0.5 eV for each Cu atom in our tests against measurement. So it makes the real CuCl, CuBr and CuI unstable, and halides with less Cu too stable."], "caution": "The crystal's structure or ground state is in some doubt; see the notes after the results.", "structure": {"cell": {"a": 5.072, "c": 25.902}, "sites": [["Tl", "2a", 0, 0, 0], ["Tl", "4e", 0, 0, 0.1805], ["Cu", "4e", 0, 0, 0.4017], ["Br", "2b", 0, 0, 0.5], ["Br", "4e", 0, 0, 0.3051], ["Br", "8g", 0, 0.5, 0.0943]], "relaxed_in": "r²SCAN+rVV10", "starting_structure": "a calculated one from the Alexandria database"}, "values": {"band_gap_eV": 0.0, "band_gap_with_spin_orbit_eV": 0.0}, "ground_state": {"method": "r²SCAN+rVV10", "program": "dft", "energy_above_hull_meV_per_atom": 16, "band_gap_eV": 0.0, "band_gap_with_spin_orbit_eV": 0.0, "magnetic_order": "none"}, "notes_on_the_results": {"notes": ["When HSE06 is made self-consistent with spin–orbit coupling, there is still no gap.", "The remaining notes are on the crystal's structure and ground state.", "In our runs, under 1% of the halogen-rich crystals that began from a measured structure were metals without moments. So the real crystal may distort, split its valences or take moments, and have a gap, though HSE06 seldom opened one in such a metal's own structure."]}, "run_times": {"this_property": ["HSE06 single point with band energies (12 atoms, 64 k-points, bands at 3 k-points): 56 s on 16 vCPUs (Intel Xeon).", "HSE06 single point (12 atoms, 64 k-points): 31 s on 16 vCPUs (Intel Xeon).", "r²SCAN+SOC single point with band energies (12 atoms, 100 k-points, with a search for the band edges over many further k-points): 27 s on 16 vCPUs (Intel Xeon).", "HSE06+SOC single point with band energies (12 atoms, 64 k-points, bands at 1 k-point): 2.6 min on 32 vCPUs (Intel Xeon).", "r²SCAN single point, 2 runs (12 atoms): 10 s (25 k-points) and 30 s (256 k-points) on 4 vCPUs (Intel Xeon).", "r²SCAN single point with band energies (12 atoms, 128 k-points, bands at 91 k-points): 13 s on 16 vCPUs (Intel Xeon).", "Together these used 2.0 vCPU-hours."]}}